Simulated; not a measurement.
{"formula": "Ru2VGa", "space_group": "Fm-3m", "property": "surface energy and work function", "of": {"face": "(1 0 0)", "terminations": ["2 Ru, with VGa at 1.49 Å beneath it as cut", "VGa, with 2 Ru at 1.49 Å beneath it as cut"]}, "method": {"name": "r²SCAN on a slab", "program": "dft", "known_error": "In our r²SCAN tests, work functions were 0.2 eV too low on average and up to 0.7 (37 faces of 16 crystals), and five elements' mean surface energies within 21% of measurement; compounds' are untested."}, "notes": ["The surface stress is rough: in our test on one face of a metal, it went from 0.8 to 1.9 N/m with the mesh and the thickness.", "The cut breaks 22.4 Ru–Ga (2.59 Å), 22.4 Ru–V (2.59 Å), 11.2 Ru–Ru (2.99 Å) and 11.2 V–Ga (2.99 Å) bonds per nm², for the two new faces together.", "The slab's two sides differ, so its energy and stress are their means, and any pair of numbers is in the order of the terminations.", "The slab is bare and stoichiometric. A learned potential (PET-OMat) chose its cut and starting positions, from which r²SCAN relaxed it, with its middle held. A reconstruction may have been missed, and no other thickness was tried."], "structure": {"cell": {"a": 5.973}, "sites": [["Ru", "8c", 0.25, 0.25, 0.25], ["V", "4a", 0, 0, 0], ["Ga", "4b", 0.5, 0.5, 0.5]], "relaxed_in": "r²SCAN", "starting_structure": "a calculated one from the Materials Cloud three-dimensional crystals database, as copied in the data set Massive Atomic Diversity", "slab": {"atoms": 20, "thickness_A": 14.9, "surface_cell": {"a": 4.22, "b": 4.22, "gamma": 90.0}}}, "values": {"mean_surface_energy_J_per_m2": 3.14, "work_function_eV": [4.07, 3.94], "mean_tensile_surface_stress_averaged_over_directions_N_per_m": 2.7, "outer_atoms_move_out_from_slab_middle_A": [{"Ru": -0.18}, {"V": -0.18, "Ga": 0.07}]}, "ground_state": {"method": "r²SCAN", "program": "dft", "energy_above_hull_meV_per_atom": 0, "magnetic_order": "none"}, "notes_on_the_results": {"notes": ["Another cut of this face gives 3.09 J/m²."]}, "run_times": {"this_property": ["The learned potential PET-OMat, first guess at the structure, which DFT may not use (4 atoms): 9 s on 4 vCPUs (AMD EPYC).", "The learned potential PET-OMat, screening and relaxations of candidate slabs, 3 runs (at most 112 atoms): from 24 s (1 face) to 49 s (7 faces) on 16 vCPUs, summing to 1.8 min.", "r²SCAN relaxation in a fixed cell, 6 runs (cell with vacuum): from 16 s (20 atoms, 81 k-points, 4 steps) to 1.7 min (40 atoms, 45 k-points, 7 steps) on 16 vCPUs (AMD EPYC), summing to 4.7 min.", "r²SCAN single point, 7 runs: from 19 s (20 atoms, 169 k-points, cell with vacuum) to 2.1 min (40 atoms, 104 k-points, cell with vacuum) on 16 vCPUs (AMD EPYC), summing to 6.2 min.", "r²SCAN single point, 4 runs: from 34 s (4 atoms, 3,211 k-points) to 73 s (4 atoms, 4,030 k-points) on 4 vCPUs (AMD EPYC), summing to 3.5 min.", "Together these used 3.6 vCPU-hours.", "These runs were for 6 cuts of its faces together."]}}